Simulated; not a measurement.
{"material": "amorphous Al₆₃Si₃₇ oxide", "family": "silicate glasses and oxynitrides", "design": {"base": "Al", "second": "Si", "second_percent": 37, "third": null, "third_percent": 0, "fourth": null, "fourth_percent": 0, "nitrogen": 0}, "nominal_atomic_percent": {"Al": 23.46, "O": 62.76, "Si": 13.78}, "method": "One cell of this glass, which learned potentials quenched from the melt and DFT then relaxed. One cell's values scatter about the glass's. Springs kept the hot anions from pairing. So fast a quench leaves more disorder than a real glass has, and the composition may really crystallise or unmix. VASP then calculated the cells in r²SCAN+rVV10 at one k-point, without spin. A cell counts as relaxed if no force is over 0.15 eV/Å. A learned potential proposes how the ions follow a strain or a field, and directions in which it slides are pinned. That can leave one cell's modulus a fifth too high. The moduli are Voigt's averages, an upper bound. Neighbours are counted within 1.32 times the cation's usual distance to its three nearest anions, and their means are over the cations. The mean bond length averages each kind of bond's median. The formation energy is from the elements' crystals and molecules, whose runs had their own cutoff and k-meshes, with no correction. The electrons' responses are plain r²SCAN's. The spectrum is of independent electrons on a finer mesh, with the empty bands raised by HSE06's shift. Tauc's line is fitted where α is 30,000 to 200,000 per cm, and no gap is given where it ends well below the cells' lowest transitions. The index is at 633 nm, from ε∞ in a finite field, with that spectrum's dispersion.", "check_against_measurements": {"summary": "Against measurements on dense films and bulk glasses of oxides and oxynitrides, this method's mean error, and its root-mean-square error in a change, were: density 1% low and 5% (45 cases); Young's modulus 18% low and 21% (29 cases); index 1% high and 3% (34 cases); dielectric constant κ 3% low and 37% (76 cases); Tauc gap 13% low and 23% (31 cases, and 1 with no value). Over amorphous materials of all sorts, they were 1% high and 2% for 50 bond lengths, and 1% high and 13% for 53 coordination numbers. No formation energy or thermal conductivity was compared.", "properties": {"density": {"bar": "met", "least_change_taken_as_resolved": "12%"}, "Young's modulus": {"bar": "missed, with an error in a change of 21% (23% among films), against a bar of 11% and 64% for predicting no change", "least_change_taken_as_resolved": "26%"}, "refractive index": {"bar": "missed, with an error in a change of 4.1% among films, against a bar of 3.5% and 19% for predicting no change", "least_change_taken_as_resolved": "7%"}, "dielectric constant κ": {"bar": "missed, with an error in a change of 37% (45% among films), against a bar of 15% and 90% for predicting no change", "least_change_taken_as_resolved": "57%"}, "Tauc gap": {"bar": "missed, with an error in a change of 23%, against a bar of 9% and 39% for predicting no change", "least_change_taken_as_resolved": "26%"}, "mean bond length": {"bar": "missed, with an error in a change of 2.7% among films, against a bar of 2% and 22% for predicting no change", "least_change_taken_as_resolved": "4%"}, "mean coordination number": {"bar": "missed, with an error in a change of 13% (15% among films), against a bar of 10% and 69% for predicting no change", "least_change_taken_as_resolved": "17%"}}}, "atoms_in_the_cell": {"Al": 24, "O": 64, "Si": 14}, "density_g_per_cm3": 2.59, "youngs_modulus_gpa": 73.621, "mean_coordination": 4.105, "mean_bond_length_angstrom": 1.731, "formation_energy_ev_per_atom": -3.059, "bulk_modulus_gpa": 52.279, "shear_modulus_gpa": 29.092, "failures": [], "structure_from_the_learned_potential": {"cubic_cell_side_angstrom": 10.999, "positions_angstrom": {"Al": [[2.066, 8.847, 3.44], [4.263, 10.888, 3.349], [0.903, 0.355, 10.91], [0.763, 3.579, 8.842], [10.312, 7.393, 3.346], [6.09, 2.254, 2.485], [6.187, 9.343, 1.233], [6.023, 6.089, 1.529], [8.302, 9.361, 6.789], [7.483, 8.61, 3.995], [7.765, 3.073, 6.074], [4.062, 7.846, 2.042], [3.118, 1.369, 9.316], [9.225, 9.686, 1.311], [2.303, 10.585, 7.889], [6.761, 4.65, 4.154], [4.034, 4.821, 3.369], [0.699, 8.326, 0.724], [4.894, 4.808, 6.485], [9.027, 7.094, 6.088], [0.343, 9.374, 5.763], [9.802, 4.04, 3.653], [10.245, 3.441, 0.452], [0.424, 5.101, 6.721]], "O": [[2.791, 7.298, 8.53], [9.915, 8.641, 6.337], [0.227, 10.999, 5.12], [0.811, 1.376, 2.953], [6.539, 10.615, 8.767], [7.048, 1.513, 5.997], [8.894, 2.938, 7.352], [3.427, 7.873, 3.908], [4.38, 1.73, 10.442], [2.842, 1.374, 7.509], [8.917, 10.089, 8.209], [2.35, 4.551, 3.376], [5.595, 7.71, 1.038], [1.476, 5.814, 5.534], [0.154, 3.733, 4.72], [10.792, 5.661, 3.321], [2.238, 1.839, 5.072], [2.159, 2.992, 9.738], [7.053, 5.761, 2.896], [1.09, 3.323, 7.116], [6.837, 2.722, 1.039], [4.523, 1.314, 2.222], [2.8, 5.444, 10.425], [5.148, 8.356, 8.898], [8.847, 7.478, 4.281], [2.401, 0.712, 0.757], [4.566, 5.755, 4.923], [8.591, 1.216, 9.553], [4.262, 7.957, 6.436], [3.824, 10.593, 8.827], [6.271, 5.135, 0.153], [0.933, 5.362, 8.515], [9.554, 0.094, 2.326], [6.496, 4.343, 5.943], [2.494, 10.573, 3.748], [1.712, 9.497, 6.781], [4.716, 9.545, 2.372], [7.569, 7.785, 6.694], [8.82, 4.397, 0.513], [3.655, 3.62, 6.423], [0.909, 7.305, 10.375], [4.871, 5.846, 7.835], [5.342, 10.125, 10.949], [8.297, 3.748, 4.449], [9.829, 5.652, 6.478], [6.973, 1.096, 3.405], [7.623, 10.068, 5.162], [0.066, 9.916, 0.358], [10.21, 3.215, 9.534], [10.794, 1.626, 0.531], [7.645, 9.189, 2.297], [8.176, 9.944, 10.871], [0.775, 4.27, 0.503], [5.411, 3.654, 3.423], [7.482, 3.513, 9.504], [10.222, 8.123, 1.767], [1.487, 0.397, 9.272], [3.242, 3.293, 1.139], [5.12, 0.026, 4.828], [0.576, 8.397, 4.195], [5.939, 7.922, 4.288], [9.873, 2.921, 2.309], [4.314, 6.043, 2.175], [2.212, 8.314, 1.748]], "Si": [[2.296, 4.052, 0.074], [1.362, 0.73, 4.303], [3.655, 1.702, 0.87], [7.322, 3.946, 0.084], [2.471, 2.578, 6.484], [8.728, 2.689, 8.913], [10.426, 1.385, 2.135], [4.603, 7.441, 4.964], [5.212, 9.91, 9.385], [8.058, 10.69, 9.41], [6.685, 0.458, 4.865], [4.327, 7.34, 7.957], [1.856, 6.407, 9.48], [1.093, 4.969, 4.22]]}}, "structure_relaxed_by_dft": {"cubic_cell_side_angstrom": 10.98, "positions_angstrom": {"Al": [[2.055, 8.825, 3.438], [4.249, 10.871, 3.35], [0.889, 0.355, 10.872], [0.769, 3.571, 8.829], [10.281, 7.376, 3.342], [6.078, 2.241, 2.483], [6.175, 9.335, 1.239], [6.011, 6.075, 1.513], [8.277, 9.339, 6.781], [7.47, 8.597, 3.988], [7.762, 3.07, 6.067], [4.059, 7.832, 2.041], [3.11, 1.362, 9.312], [9.206, 9.668, 1.31], [2.304, 10.573, 7.86], [6.76, 4.64, 4.143], [4.034, 4.81, 3.369], [0.687, 8.311, 0.722], [4.897, 4.802, 6.48], [8.993, 7.071, 6.09], [0.329, 9.364, 5.75], [9.79, 4.029, 3.649], [10.226, 3.44, 0.451], [0.423, 5.091, 6.713]], "O": [[2.794, 7.3, 8.521], [9.888, 8.62, 6.326], [0.208, 0.012, 5.106], [0.82, 1.385, 2.934], [6.522, 10.627, 8.762], [7.029, 1.515, 6.009], [8.91, 2.914, 7.33], [3.413, 7.856, 3.906], [4.394, 1.736, 10.414], [2.848, 1.377, 7.5], [8.895, 10.06, 8.201], [2.352, 4.54, 3.364], [5.596, 7.7, 1.033], [1.477, 5.805, 5.528], [0.16, 3.715, 4.712], [10.772, 5.649, 3.316], [2.242, 1.835, 5.057], [2.162, 2.986, 9.728], [7.047, 5.742, 2.876], [1.097, 3.319, 7.102], [6.811, 2.694, 1.023], [4.512, 1.306, 2.224], [2.801, 5.443, 10.408], [5.156, 8.351, 8.896], [8.82, 7.455, 4.279], [2.399, 0.721, 0.718], [4.567, 5.744, 4.916], [8.601, 1.213, 9.548], [4.27, 7.948, 6.433], [3.809, 10.573, 8.819], [6.229, 5.106, 0.141], [0.943, 5.35, 8.498], [9.542, 0.091, 2.329], [6.495, 4.338, 5.932], [2.483, 10.551, 3.736], [1.719, 9.486, 6.74], [4.707, 9.528, 2.378], [7.536, 7.768, 6.689], [8.788, 4.378, 0.498], [3.658, 3.618, 6.393], [0.894, 7.3, 10.349], [4.87, 5.834, 7.835], [5.325, 10.125, 10.945], [8.286, 3.732, 4.442], [9.807, 5.63, 6.463], [6.96, 1.09, 3.41], [7.602, 10.048, 5.163], [0.053, 9.902, 0.362], [10.199, 3.216, 9.523], [10.776, 1.627, 0.52], [7.631, 9.182, 2.301], [8.151, 9.926, 10.86], [0.778, 4.262, 0.516], [5.407, 3.644, 3.42], [7.46, 3.493, 9.465], [10.19, 8.101, 1.76], [1.468, 0.391, 9.236], [3.258, 3.292, 1.142], [5.098, 0.032, 4.835], [0.555, 8.386, 4.182], [5.927, 7.914, 4.27], [9.849, 2.921, 2.299], [4.31, 6.033, 2.176], [2.2, 8.294, 1.744]], "Si": [[2.301, 4.051, 0.085], [1.358, 0.731, 4.288], [3.665, 1.701, 0.862], [7.29, 3.924, 0.067], [2.477, 2.575, 6.469], [8.727, 2.681, 8.893], [10.409, 1.386, 2.125], [4.596, 7.43, 4.958], [5.202, 9.906, 9.379], [8.044, 10.676, 9.402], [6.667, 0.459, 4.875], [4.335, 7.332, 7.954], [1.853, 6.404, 9.461], [1.096, 4.956, 4.213]]}}, "run_times": ["melt and quench on the learned potential PET-MAD-S 1.6 (with VASP's single points, to correct its pressure), 6 runs (102 atoms): 2,758 to 7,194 s each on 4 vCPUs (AMD EPYC, Intel Xeon).", "r²SCAN+rVV10 relaxation in VASP, 6 runs (102 atoms): 183 to 449 s each on 16 vCPUs (AMD EPYC, Intel Xeon).", "r²SCAN response to a field in VASP, 4 runs (102 atoms): 922 to 1,826 s each on 16 vCPUs (AMD EPYC).", "r²SCAN+rVV10 force constants in VASP, 4 runs (102 atoms): 426 to 486 s each on 16 vCPUs (AMD EPYC, Intel Xeon).", "r²SCAN+rVV10 elastic constants in VASP, 6 runs (102 atoms): 752 to 1,011 s each on 16 vCPUs (AMD EPYC).", "HSE06 levels in VASP, 4 runs (102 atoms): 116 to 125 s each on 16 vCPUs (AMD EPYC).", "r²SCAN optical spectrum in VASP, 4 runs (102 atoms): 314 to 510 s each on 16 vCPUs (AMD EPYC, Intel Xeon)."]}